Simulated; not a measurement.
{"formula": "CuSeO4·5H2O", "space_group": "P-1", "property": "a calculation that gave no result", "of": {"calculation": "magnetocrystalline anisotropy", "settings": {"functional": "r2SCAN", "self-consistent": false}}, "method": {"name": "magnetocrystalline anisotropy, for the crystal as relaxed in r²SCAN+U+rVV10 (U = 3 eV on Cu)", "program": "dft"}, "notes": ["The remaining notes are on the crystal's structure and ground state.", "In our tests on ten oxides and oxychlorides of divalent Cu, the gap in r²SCAN with a U missed measured ones by 0.4 eV on average, and was from 1.0 too narrow to 0.4 too wide.", "r²SCAN+U+rVV10 can choose the wrong magnetic order, or give one to a crystal that really has none."], "caution": "The crystal's structure or ground state is in some doubt; see the notes after the results.", "structure": {"cell": {"a": 6.072, "b": 6.112, "c": 10.617, "alpha": 77.07, "beta": 82.06, "gamma": 72.68}, "sites": [["Cu", "1a", 0, 0, 0], ["Cu", "1g", 0, 0.5, 0.5], ["H", "2i", 0.0803, 0.1851, 0.7045], ["H", "2i", 0.1254, 0.3038, 0.086], ["H", "2i", 0.15, 0.6367, 0.888], ["H", "2i", 0.2292, 0.6063, 0.6475], ["H", "2i", 0.2257, 0.7815, 0.5116], ["H", "2i", 0.3233, 0.1851, 0.8694], ["H", "2i", 0.3005, 0.9105, 0.3066], ["H", "2i", 0.3239, 0.1752, 0.6248], ["H", "2i", 0.3373, 0.089, 0.3805], ["H", "2i", 0.4207, 0.9022, 0.8896], ["Se", "2i", 0.3849, 0.5093, 0.2147], ["O", "2i", 0.0144, 0.7277, 0.9346], ["O", "2i", 0.1561, 0.2084, 0.6175], ["O", "2i", 0.1337, 0.6924, 0.5754], ["O", "2i", 0.2059, 0.7736, 0.1836], ["O", "2i", 0.2816, 0.0366, 0.8907], ["O", "2i", 0.332, 0.3843, 0.3651], ["O", "2i", 0.3477, 0.4639, 0.8001], ["O", "2i", 0.3703, 0.3462, 0.1135], ["O", "2i", 0.3728, 0.9209, 0.3808]], "relaxed_in": "r²SCAN+U+rVV10 (U = 3 eV on Cu)", "starting_structure": "a measured one from the Crystallography Open Database"}, "ground_state": {"method": "r²SCAN+U+rVV10", "program": "dft", "energy_above_hull_meV_per_atom": 0, "magnetic_order": "ferromagnetic", "kind_of_order_is_decided_in_this_method": false}, "notes_on_the_results": {"notes": ["The anisotropy is not settled, since second variation couldn't be solved, and self-consistent runs alone aren't made for an order of so low a symmetry. The finest k-mesh has 32 points, with a smearing of 0.05 eV.", "The remaining notes are on the crystal's structure and ground state.", "The magnetic order is undecided, since the lowest states are too close to rank with confidence."]}, "run_times": {"this_calculation": ["r²SCAN single point with force-theorem magnetic anisotropy, stopped by an error (42 atoms, 32 k-points, spin-polarised): 47 s on 16 vCPUs (AMD EPYC).", "r²SCAN single point (42 atoms, 32 k-points, spin-polarised): 30 s on 16 vCPUs (AMD EPYC).", "pymatgen, Ewald sums of magnetic dipoles: 2 s on 4 vCPUs (Intel Xeon).", "Together these used 21 vCPU-minutes."]}}